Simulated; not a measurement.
{"formula": "SrAl2(PO4)2F2", "space_group": "P2_12_12_1", "property": "vacancy", "of": {"defect": "Al vacancy", "charge": 0}, "method": {"name": "r²SCAN supercell, relaxed in a fixed cell", "program": "dft", "known_error": "In 25 pure metals the vacancy's energy was 0.3 eV from the measured one on average and up to 1.1 eV off, and five vacancies other than O's in compounds with a gap were 0.2 to 1.1 eV too low; no alloy or metallic compound was checked, and of magnetic compounds only two oxides, whose O vacancies were 0.3 and 0.9 eV too high."}, "notes": ["Only the neutral defect was calculated, though in a crystal with a gap a charged one may cost less.", "An element's sites are numbered in the order in which the structure lists them.", "The remaining notes are on the crystal's structure and ground state.", "The gap in r²SCAN is typically 20 to 30% too narrow, by our tests."], "structure": {"cell": {"a": 4.668, "b": 12.029, "c": 12.206}, "sites": [["Sr", "4a", 0.2473, 0.0042, 0.2633], ["Al", "4a", 0.0054, 0.1439, 0.5021], ["Al", "4a", 0.2475, 0.2499, 0.1067], ["P", "4a", 0.0278, 0.5345, 0.4993], ["P", "4a", 0.2459, 0.2599, 0.7165], ["O", "4a", 0.0118, 0.8058, 0.7188], ["O", "4a", 0.0324, 0.7936, 0.2933], ["O", "4a", 0.092, 0.1055, 0.0948], ["O", "4a", 0.0983, 0.6045, 0.6026], ["O", "4a", 0.1305, 0.6424, 0.1494], ["O", "4a", 0.1506, 0.1618, 0.644], ["O", "4a", 0.2003, 0.9518, 0.9593], ["O", "4a", 0.214, 0.5262, 0.9528], ["F", "4a", 0.0165, 0.2919, 0.9937], ["F", "4a", 0.2145, 0.2632, 0.4614]], "relaxed_in": "r²SCAN", "starting_structure": "a measured one from the Crystallography Open Database"}, "values": {"formation_energy_with_its_atom_put_in_its_element_eV": null, "element_as": null, "change_of_net_moment_muB": null}, "ground_state": {"method": "r²SCAN", "program": "dft", "energy_above_hull_meV_per_atom": 0, "magnetic_order": "none"}, "notes_on_the_results": {"notes": ["Its energy isn't settled. Of the 74 atoms over 5.0 Å away, it moves 5 by more than the 0.5 Å that is allowed. The largest such move is Sr's 1.86 Å, so the supercell may be too small for it, or the crystal unstable. With the atom put back, the supercell doesn't return to the crystal's state, but stays 0.26 eV above it. In a supercell of 120 atoms that repeats every 9.3 Å, the calculation gave 14.50 eV for the vacancy on Al2, against fcc Al (space group Fm-3m). Relaxed again without the vacancy, the supercell stays 0.26 eV above the undistorted crystal, so the vacancy is set against the undistorted one, with only 0.05 eV taken off for that. The cell's net moment changed by 1.00 μB. A lone vacancy's energy in this crystal may be very different, so nothing here counts as a value. A learned potential (PET-OMat) gave DFT its first guess. 16 further starting structures for DFT had a new bond between two of the vacancy's anions, or one anion moved into the empty site. One of the second kind gave the lowest form."]}, "run_times": {"this_property": ["The learned potential PET-OMat, relaxations of a supercell with a vacancy (119 atoms, 2 defect positions): 12 min on 16 vCPUs (AMD EPYC).", "r²SCAN relaxation in a fixed cell, 43 runs (4 k-points): from 19 s (120 atoms, 7 steps) to 5.1 min (119 atoms, spin-polarised, 16 steps) on 16 vCPUs, summing to 83 min.", "r²SCAN single point, 68 runs: from 21 s (119 atoms, 4 k-points, spin-polarised) to 6.6 min (119 atoms, 3×3×3 k-mesh, spin-polarised) on 16 vCPUs, summing to 78 min.", "r²SCAN single point (60 atoms, 8 k-points): 57 s on 4 vCPUs (Intel Xeon).", "Together these used 46 vCPU-hours.", "Its runs, timed or not, include those on the perfect crystal, but not any shared ones behind its element's energy."]}}